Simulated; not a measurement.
{"formula": "Ti2Pd3In", "space_group": "P-3m1", "property": "orbital make-up of the electronic states", "method": {"name": "r²SCAN, with Löwdin's projections of the states", "program": "our DFT code", "known_error": "In our tests on 61 crystals, our DFT code and VASP agreed within 0.05 eV on a centre and 1 point on a share nine times in ten, but another choice of orbitals often changes a share by 10 to 60% of itself, and typically moves a centre by 0.1 eV, or by 0.3 for an early metal's d and 0.7 for a metal's p."}, "notes": ["Our DFT code projects the states on free atoms' orbitals, made orthogonal by Löwdin's method, and our own script averages over energy, so counts and shares are approximate.", "A shell's centre is the mean energy of the middle 80% of its filled states, over all its element's atoms, and its marks are the means around their 10% and 90% points. Its count includes its share of the bonds, so a formally empty shell has one too.", "Energies are from the Fermi level, and states are counted down to −12 eV, or −17 for Ti 3d, In 5s and In 5p. A shell may have gaps between its marks, so its centre is a mean and needn't be a level. Weight in a distant band can pull a mark far out, and the centre too.", "Densities of states are of both spins, and are converged to about 5%, except beside narrow peaks and in dips. Those at the Fermi level are averaged over about 0.1 eV, so beside a steep edge they take in its tail.", "The rest of the states lies in shells that aren't named, such as most elements' outer s, or in no orbital, as between the atoms. Most metals' empty p shells aren't projected on, so their neighbours' counts and shares take in part of that weight.", "These states are calculated without spin–orbit coupling, which would split In 5p."], "values": {"filled_shells": {"Ti 3d": {"electrons_per_atom": 2.7, "centre_eV": -2.19, "lower_mark_eV": -4.9, "upper_mark_eV": -0.2}, "Pd 4d": {"electrons_per_atom": 9.2, "centre_eV": -3.77, "lower_mark_eV": -5.0, "upper_mark_eV": -2.3}, "In 5s": {"electrons_per_atom": 1.2, "centre_eV": -6.41, "lower_mark_eV": -8.1, "upper_mark_eV": -1.9}, "In 5p": {"electrons_per_atom": 2.6, "centre_eV": -3.09, "lower_mark_eV": -5.6, "upper_mark_eV": -0.5}}, "states_at_the_fermi_level_per_eV_per_atom": 0.87, "mean_states_per_eV_per_atom_in_ranges_from_the_fermi_level": {"−1.5 to 0 eV": 0.63, "−0.3 to 0 eV": 0.78, "0 to 0.3 eV": 0.93, "0 to 1.5 eV": 1.2}, "shares_at_the_fermi_level_percent": {"Ti 3d": 65, "Pd 4d": 17, "In 5p": 8, "In 5s": 1, "the rest": 9}, "states_at_the_fermi_level_per_eV_per_atom_of_its_element": {"Ti 3d": 1.72, "Pd 4d": 0.29, "In 5s": 0.034, "In 5p": 0.42}}, "structure": {"cell": {"a": 4.495, "c": 11.179}, "sites": [["Ti", "1a", 0, 0, 0], ["Ti", "1b", 0, 0, 0.5], ["Ti", "2d", "1/3", "2/3", 0.1736], ["Pd", "2c", 0, 0, 0.2315], ["Pd", "2d", "1/3", "2/3", 0.4262], ["Pd", "2d", "1/3", "2/3", 0.9389], ["In", "2d", "1/3", "2/3", 0.6725]], "relaxed_in": "r²SCAN", "starting_structure": "a calculated one from the Alexandria database"}, "ground_state": {"method": "r²SCAN", "program": "our DFT code", "energy_above_hull_meV_per_atom": 22, "magnetic_order": "none"}, "notes_on_the_results": {"notes": ["Within 1.5 eV of the Fermi level the density of states, per eV and atom and averaged over about 0.1 eV, is highest (2.06) at +0.95 eV. Within 1.5 eV of the Fermi level it is lowest (0.23) at the lower end of that range."]}, "run_times": {"this_property": ["Our DFT code, r²SCAN single point with density of states (12 atoms, 324 k-points, 1,734-point k-mesh for the density of states): 27 s on 16 vCPUs (AMD EPYC)."]}}